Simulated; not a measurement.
{"formula": "K4Nb2S11", "space_group": "Pca2_1", "property": "electric field gradients and quadrupole couplings", "method": {"name": "r²SCAN+rVV10", "program": "dft", "known_error": "In our tests on 74 crystals, 83 quadrupole couplings of various elements lay typically 10% from the measured ones, and within 25% four times in five, though small ones can be far off."}, "notes": ["The gradients are for atoms at rest. Vzz is the tensor's principal value of largest size. A coupling is the size of eQVzz/h, for the isotope's tabulated quadrupole moment Q (Stone, IAEA, INDC(NDS)-0833, 2021). A site's number counts its element's sites in the structure's order.", "The remaining notes are on the crystal's structure and ground state.", "The gap in r²SCAN+rVV10 is typically 20 to 30% too narrow, by our tests."], "structure": {"cell": {"a": 13.093, "b": 7.417, "c": 17.83}, "sites": [["K", "4a", 0.038, 0.2102, 0], ["K", "4a", 0.0853, 0.1824, 0.2973], ["K", "4a", 0.2121, 0.8024, 0.1504], ["K", "4a", 0.226, 0.6494, 0.8983], ["Nb", "4a", 0.0635, 0.259, 0.7453], ["Nb", "4a", 0.1211, 0.2046, 0.5562], ["S", "4a", 0.0192, 0.4737, 0.6432], ["S", "4a", 0.0221, 0.0237, 0.6498], ["S", "4a", 0.0478, 0.7609, 1.0016], ["S", "4a", 0.0608, 0.4025, 0.4502], ["S", "4a", 0.0836, 0.7463, 0.309], ["S", "4a", 0.1023, 0.5817, 0.7313], ["S", "4a", 0.1636, 0.0113, 0.8003], ["S", "4a", 0.184, 0.2559, 0.8538], ["S", "4a", 0.1904, 0.9745, 0.493], ["S", "4a", 0.2355, 0.415, 0.0725], ["S", "4a", 0.2473, 0.2347, 0.6604]], "relaxed_in": "r²SCAN+rVV10", "starting_structure": "a measured one from the Crystallography Open Database"}, "values": {"sites": {"K1": {"Vzz_1e21_V_per_m2": -1.04, "asymmetry": 0.26, "isotope": "39K", "quadrupole_coupling_size_MHz": 1.51, "highest_NQR_line_MHz": 0.763}, "K2": {"Vzz_1e21_V_per_m2": 1.2, "asymmetry": 0.64, "isotope": "39K", "quadrupole_coupling_size_MHz": 1.75, "highest_NQR_line_MHz": 0.934}, "K3": {"Vzz_1e21_V_per_m2": -0.81, "asymmetry": 0.7, "isotope": "39K", "quadrupole_coupling_size_MHz": 1.18, "highest_NQR_line_MHz": 0.634}, "K4": {"Vzz_1e21_V_per_m2": 1.7, "asymmetry": 0.55, "isotope": "39K", "quadrupole_coupling_size_MHz": 2.48, "highest_NQR_line_MHz": 1.3}, "Nb1": {"Vzz_1e21_V_per_m2": 6.53, "asymmetry": 0.35, "Vzz_axis": "towards a neighbouring S", "isotope": "93Nb", "quadrupole_coupling_size_MHz": 50.5, "highest_NQR_line_MHz": 8.33}, "Nb2": {"Vzz_1e21_V_per_m2": 6.28, "asymmetry": 0.54, "Vzz_axis": "at 13° to its shortest bond (to S)", "isotope": "93Nb", "quadrupole_coupling_size_MHz": 48.6, "highest_NQR_line_MHz": 7.91}, "S1": {"Vzz_1e21_V_per_m2": 23.2, "asymmetry": 0.42, "isotope": "33S", "quadrupole_coupling_size_MHz": 39.0, "highest_NQR_line_MHz": 20.1}, "S2": {"Vzz_1e21_V_per_m2": -9.6, "asymmetry": 0.15, "isotope": "33S", "quadrupole_coupling_size_MHz": 16.1, "highest_NQR_line_MHz": 8.08}, "S3": {"Vzz_1e21_V_per_m2": 23.6, "asymmetry": 0.46, "isotope": "33S", "quadrupole_coupling_size_MHz": 39.6, "highest_NQR_line_MHz": 20.5}, "S4": {"Vzz_1e21_V_per_m2": 24.2, "asymmetry": 0.72, "isotope": "33S", "quadrupole_coupling_size_MHz": 40.7, "highest_NQR_line_MHz": 22.0}, "S5": {"Vzz_1e21_V_per_m2": -3.17, "asymmetry": 0.66, "isotope": "33S", "quadrupole_coupling_size_MHz": 5.33, "highest_NQR_line_MHz": 2.85}, "S6": {"Vzz_1e21_V_per_m2": 22.2, "asymmetry": 0.62, "isotope": "33S", "quadrupole_coupling_size_MHz": 37.3, "highest_NQR_line_MHz": 19.8}, "S7": {"Vzz_1e21_V_per_m2": 24.0, "asymmetry": 0.45, "isotope": "33S", "quadrupole_coupling_size_MHz": 40.3, "highest_NQR_line_MHz": 20.8}, "S8": {"Vzz_1e21_V_per_m2": 23.1, "asymmetry": 0.69, "isotope": "33S", "quadrupole_coupling_size_MHz": 38.7, "highest_NQR_line_MHz": 20.8}, "S9": {"Vzz_1e21_V_per_m2": -3.12, "asymmetry": 0.72, "isotope": "33S", "quadrupole_coupling_size_MHz": 5.24, "highest_NQR_line_MHz": 2.84}, "S10": {"Vzz_1e21_V_per_m2": 22.9, "asymmetry": 0.6, "isotope": "33S", "quadrupole_coupling_size_MHz": 38.4, "highest_NQR_line_MHz": 20.3}, "S11": {"Vzz_1e21_V_per_m2": 22.9, "asymmetry": 0.44, "isotope": "33S", "quadrupole_coupling_size_MHz": 38.3, "highest_NQR_line_MHz": 19.8}}}, "ground_state": {"method": "r²SCAN+rVV10", "program": "dft", "energy_above_hull_meV_per_atom": 0, "magnetic_order": "none"}, "notes_on_the_results": {"notes": ["By Löwdin's projections, Nb1's d orbitals hold 3.89 electrons, and dxy + dx²−y² − (dxz + dyz)/2 − dz² is +0.16, with z along the axis of Vzz; Nb2's d orbitals hold 3.89 electrons, and dxy + dx²−y² − (dxz + dyz)/2 − dz² is +0.14, with z along the axis of Vzz. These counts move charge from anions to cations, so they compare only between sites with like neighbours, and to about 0.03 electron. A positive imbalance makes Vzz more positive, but uneven p orbitals, which aren't counted, often outweigh it."]}, "run_times": {"this_property": ["r²SCAN+rVV10 single point with electric field gradients (68 atoms, 45 k-points): 1.7 min on 16 vCPUs (AMD EPYC).", "r²SCAN+rVV10 single point (68 atoms, 45 k-points): 2.6 min on 16 vCPUs (AMD EPYC).", "Together these used 69 vCPU-minutes."]}}